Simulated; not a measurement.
{"formula": "EuY2S4", "space_group": "Pnma", "property": "magnetic ordering temperature, exchange couplings and magnons", "method": {"name": "r²SCAN+U (U = 5.4 eV on Eu) linear response, with a classical Monte Carlo", "program": "The DFT code and UppASD 6.0.2"}, "notes": ["The spins are turned slightly, with all the electrons free to relax, and the energy is mapped on E = −Σ J e·e over pairs of unit vectors, so a positive J favours parallel spins.", "The Curie–Weiss temperature is much rougher than an ordering temperature, and can have the wrong sign where couplings compete.", "A coupling's neighbours are the number of such pairs that an atom of its first site has, on average.", "The remaining notes are on the crystal's structure and ground state.", "r²SCAN can make the volume of a compound of divalent Eu 5% too small.", "r²SCAN can choose the wrong magnetic order in a metal."], "caution": "Some of these results are doubtful; see the notes after them.", "structure": {"cell": {"a": 13.093, "b": 3.935, "c": 13.191}, "sites": [["Eu", "4c", 0.1321, 0.25, 0.0842], ["Y", "4c", 0.3523, 0.25, 0.2972], ["Y", "4c", 0.3942, 0.25, 0.9158], ["S", "4c", 0.0319, 0.25, 0.8805], ["S", "4c", 0.2403, 0.25, 0.472], ["S", "4c", 0.2824, 0.25, 0.7372], ["S", "4c", 0.4657, 0.25, 0.1174]], "relaxed_in": "r²SCAN", "starting_structure": "a guess, made by putting other elements into another crystal's structure, and relaxing or resizing it with learned potentials"}, "values": {"curie_temperature_K": 2.8, "mean_field_temperature_K": 10, "curie_weiss_temperature_K": 10, "model_keeps_the_order": true, "magnon_bandwidth_meV": 1.5, "spin_wave_stiffness_meV_Å2": 0.84, "exchange_stiffness_pJ_per_m": 0.01, "mean_spins_with_what_they_induce_μB": {"Eu": 7.0}, "chief_couplings": [{"pair": "Eu–Eu", "distance_Å": 3.94, "neighbours": 2, "J_meV": 1.23}, {"pair": "Eu–Eu", "distance_Å": 4.56, "neighbours": 2, "J_meV": 0.05}, {"pair": "Eu–Eu", "distance_Å": 7.87, "neighbours": 4, "J_meV": 0.02}]}, "measured": ["Measured: Curie-Weiss temperature -1 K (CaFe2O4 type)."], "ground_state": {"method": "r²SCAN", "program": "dft", "energy_above_hull_meV_per_atom": 0, "magnetic_order": "ferromagnetic", "kind_of_order_is_decided_in_this_method": false}, "notes_on_the_results": {"notes": ["Europium's couplings are weak, so they can be sensitive to the PAW data, to the U, and to the orbitals on which that acts, which here are orthogonalised pseudo-atomic ones.", "In this calculation it is an insulator.", "All of one atom's couplings add up to: Eu +2.64 meV. The model fades them out between 7 and 14 Å, and each sum is of the faded ones, though the chief couplings are given whole.", "In the model this order is stable against every small turn, so no spiral, canting or other order lies lower.", "In one direction its order has next to no stiffness, since its layers or chains are hardly coupled or since couplings cancel, and a lone layer or chain of such spins never quite orders. So the Monte Carlo's figure is only an estimate: the temperature at which the order spreads across the finite sample that was simulated, or across one of its layers. Whether and where the real crystal orders would depend on its anisotropy and on quantum fluctuations, which are left out.", "The magnons are from linear spin-wave theory without anisotropy. Their stiffness is the geometric mean of three principal values that run from 0.32 to 5.9 meV Å².", "The response is on a k-mesh of 32 points, with a smearing of 0.05 eV.", "The remaining notes are on the crystal's structure and ground state.", "The magnetic order is undecided, since the lowest states are too close to rank with confidence.", "r²SCAN puts europium's filled 4f states too high, which often closes a gap, and then makes its magnetic order unreliable. In that functional the crystal's electrons nearly fill whole bands, so the real one may well be a semiconductor."]}, "run_times": {"this_property": ["r²SCAN+U single point (28 atoms, 24 k-points, spin-polarised, light settings): 25 s on 16 vCPUs (Intel Xeon).", "r²SCAN+U single point with exchange couplings (28 atoms, 32 k-points, spin-polarised): 8.0 min on 16 vCPUs (Intel Xeon).", "UppASD, classical Heisenberg Monte Carlo temperature scan with the model's ground state and spin waves (4 spins and 148 couplings per cell, supercells of some thousands of spins): 86 s on 2 vCPUs (AMD EPYC).", "Together these used 2.3 vCPU-hours."]}}